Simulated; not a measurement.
{"formula": "HfCoRhIn", "space_group": "F-43m", "property": "Bader charges", "method": {"name": "r²SCAN, with Bader's analysis of the density", "program": "our DFT code", "known_error": "In our tests on over 100 crystals, our DFT code's and VASP's mean charges of an element differed by 0.01 e in the median, and by about 0.3 e at most, in perchlorates, where our DFT code's match a calculation with all the electrons."}, "notes": ["A Bader charge is not an oxidation state: in a salt it's usually smaller, and in an alloy it also counts how the atoms share the space.", "Our own script averages the atoms' charges, and gives any maximum of the density on a bond between two like atoms of a non-metal or metalloid to those atoms.", "Electrons between the atoms, as in an electride, count as an atom's unless the density has a maximum there.", "The values leave out spin–orbit coupling.", "The remaining notes are on the crystal's structure and ground state.", "r²SCAN can give a metal moments that are too large, or that the real one lacks, and can choose the wrong order."], "values": {"mean_charges_e": {"Hf": 1.6, "Co": -0.46, "Rh": -1.37, "In": 0.22}, "mean_basin_volumes_Å3": {"Hf": 13.2, "Co": 14.7, "Rh": 20.0, "In": 16.4}}, "structure": {"cell": {"a": 6.36}, "sites": [["Hf", "4a", 0, 0, 0], ["Co", "4c", 0.25, 0.25, 0.25], ["Rh", "4d", 0.75, 0.75, 0.75], ["In", "4b", 0.5, 0.5, 0.5]], "relaxed_in": "r²SCAN", "starting_structure": "a calculated one from the Alexandria database"}, "ground_state": {"method": "r²SCAN", "program": "our DFT code", "energy_above_hull_meV_per_atom": 0, "magnetic_order": "antiferromagnetic"}, "run_times": {"this_property": ["Our DFT code, r²SCAN single point with Bader charges (8 atoms, 640 k-points, spin-polarised): 1.9 min on 4 vCPUs (Intel Xeon)."]}}